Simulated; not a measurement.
{"formula": "PuNi2", "space_group": "Fd-3m", "property": "altermagnetism and spin splitting", "method": {"name": "r²SCAN", "program": "dft", "known_error": "Its classing of a given order agreed with a second analysis for all 137 antiferromagnets in our tests, so it is as sure as the calculated order and structure."}, "notes": ["In the calculated order, spins are opposed in half of the Pu–Pu pairs at 3.07 Å. The real crystal's pattern can be another.", "The values leave out spin–orbit coupling.", "The remaining notes are on the crystal's structure and ground state.", "A partly filled 5f shell has several states in r²SCAN, and a calculation can end in one that is up to 0.1 eV per atom above the lowest, with another gap and another ranking of the magnetic orders. In our tests, r²SCAN's volumes for metals with moments on plutonium ran from 6% too small to 10% too large.", "The moments on plutonium are the spins alone, without the orbital moment, which opposes the spin and is usually as large or larger. The real moments on plutonium, and their order, may be quite different, and in many such metals they vanish. With five 5f electrons plutonium's real moment is about 1 μB at most, and with six it is zero, so a larger spin here doesn't mean a larger real moment.", "DFT can miss strong correlation in the 5f bands of plutonium, so the real states at the Fermi level may be quite different.", "r²SCAN can give a metal moments that are too large, or that the real one lacks, and can choose the wrong order."], "caution": "The crystal's structure or ground state is in some doubt; see the notes after the results.", "values": {"is_altermagnet": false, "largest_spin_moment_within_a_sphere_μB": 4.66}, "structure": {"origin_choice": 2, "cell": {"a": 7.092}, "sites": [["Pu", "8a", 0.125, 0.125, 0.125], ["Ni", "16d", 0.5, 0.5, 0.5]], "relaxed_in": "r²SCAN", "starting_structure": "a measured one from the Crystallography Open Database"}, "ground_state": {"method": "r²SCAN", "program": "dft", "energy_above_hull_meV_per_atom": 0, "magnetic_order": "antiferromagnetic"}, "notes_on_the_results": {"notes": ["It isn't an altermagnet, since a translation takes one spin's atoms to the other's, which makes the two spins' bands the same at every k-point. None of the orders that were searched is one.", "The remaining notes are on the crystal's structure and ground state.", "Learned potentials relaxed some other structures of this formula and put them higher, and DFT didn't calculate them, so one may still be lower.", "Relaxing the crystal in its magnetic order failed or led to another order, so its structure is not its own minimum.", "Spin–orbit coupling takes the ground state's density of states at the Fermi level from 0.51 to 0.80 per eV per atom. So large a change may come from a sharp peak, and is then unreliable."]}}